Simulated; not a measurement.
{"formula": "CuZn(SeO3)2", "space_group": "P2_1/c", "property": "effective masses", "method": {"name": "r²SCAN without spin–orbit coupling or phonons, as the bare bands' conductivity masses, averaged over each edge's carriers at 300 K", "program": "The DFT code and BoltzTraP2 26.3.1"}, "notes": ["A carrier's mass is the harmonic mean over directions.", "The distance to the next band is the least at one k-point, among the states within 0.1 eV of the edge.", "A density-of-states mass is that of one band with both spins which would hold as many carriers.", "The moments are held in their order, which a real crystal may have lost at 300 K. Another order, even of nearly the same energy, can halve or double a heavy mass.", "Coordinates of k are in the reciprocal axes of the conventional cell.", "The remaining notes are on the crystal's structure and ground state.", "r²SCAN binds monovalent Cu in oxides too weakly against divalent Cu and the metal, by about 0.1 eV for each Cu atom in our test against measurement. So it makes Cu₂O unstable against CuO and Cu, though the real one is stable.", "r²SCAN can choose the wrong magnetic order, or give one to a crystal that really has none."], "caution": "Some of these results are doubtful; see the notes after them.", "structure": {"cell": {"a": 5.241, "b": 5.951, "c": 8.993, "beta": 123.53}, "sites": [["Cu", "2a", 0, 0, 0], ["Zn", "2d", 0.5, 0, 0.5], ["Se", "4e", 0.2579, 0.039, 0.7549], ["O", "4e", 0.0652, 0.5732, 0.7394], ["O", "4e", 0.1827, 0.1982, 0.5752], ["O", "4e", 0.4683, 0.7031, 0.5742]], "relaxed_in": "r²SCAN", "starting_structure": "a calculated one from the Alexandria database"}, "values": {"electron_mass_mₑ": 6.9, "electron_masses_by_direction_mₑ": {"along b": 5.3, "at 7° from the normal to the ab plane": 6.0, "at 7° from a": 12}, "electron_density_of_states_mass_mₑ": 4.7, "effective_density_of_conduction_states_at_300_K_per_cm3": 2.5e+20, "conduction_bottom_at": "Γ", "distance_to_the_next_conduction_band_of_its_spin_eV": 0.04, "distance_to_the_conduction_bottom_of_the_other_spin_eV": 2.75, "hole_mass_mₑ": 3.5, "hole_masses_by_direction_mₑ": {"at 5° from the normal to the bc plane": 1.8, "at 5° from c": 6.6, "along b": 7.0}, "hole_density_of_states_mass_mₑ": 4.5, "effective_density_of_valence_states_at_300_K_per_cm3": 2.4e+20, "valence_top_at": "near k = (0.15, 0.02, 0.28)", "distance_to_the_next_valence_band_of_its_spin_eV": 0.0, "distance_to_the_valence_top_of_the_other_spin_eV": 0.13}, "ground_state": {"method": "r²SCAN", "program": "dft", "energy_above_hull_meV_per_atom": 41, "magnetic_order": "ferromagnetic", "kind_of_order_is_decided_in_this_method": false}, "notes_on_the_results": {"notes": ["HSE06 puts the valence top at zone-boundary point k = (0, 0, 0.5), so the holes' masses may differ from these.", "The gap of these bands, 1.26 eV, is well under HSE06's, 3.30, but HSE06 can overstate the gaps of such compounds, so either may be the nearer.", "The remaining notes are on the crystal's structure and ground state.", "The magnetic order is undecided, since the lowest states are too close to rank with confidence.", "The gap depends on the order: in r²SCAN and on the same k-points, another state, with opposed spins and no net moment, has a gap that is 0.09 eV wider.", "Without a U, the gap in r²SCAN of a compound with moments on an open d shell can be several times too narrow."], "on_the_method": {"known_error": "We have no test on magnets or on bands as narrow as its electrons' and holes', whose masses depend strongly on the functional, and whose real carriers often hop as small polarons."}}, "run_times": {"this_property": ["r²SCAN single point with band energies, 6 runs (20 atoms, 240 k-points, spin-polarised): from 27 s (bands at 1 k-point) to 73 s (bands at 320 k-points) on 16 vCPUs (AMD EPYC), summing to 5.2 min.", "BoltzTraP2, band interpolation and Boltzmann transport (20 atoms, 10 bands, 586 irreducible k-points): 11 s on 4 vCPUs (AMD EPYC).", "Together these used 85 vCPU-minutes."]}}